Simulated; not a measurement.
{"series": "About 7.5 foreign atoms per nm² between Mo(110) and Cu(111)", "what_changes": "their element", "about": "These values are gathered from the members' own records, and the series may have further members that aren't given here. A pair of members is compared in the methods that have both. The methods disagree on it if two put it in opposite orders, each by more than any stated margin, and it's otherwise too close to tell if one is within that margin. Signs are counted likewise. A percentage is null where the mean size is within the margin. Agreement between methods doesn't show that they're right.", "quantities": [{"quantity": "the specific resistance at 300 K, in fΩ m²", "methods_and_checks": ["Landauer transmission at zero bias between perfect leads, by plane-wave DFT, with every method on one structure. The value is 1/G − (1/G₁ + 1/G₂)/2, where G₁ and G₂ are the ballistic conductances of the two leads alone. A join with foreign atoms is in the lowest form that was found with the conductors' faces free to rearrange, and not as a process would leave it. Leads of one conductor are aligned or twinned, so their clean join has no ordinary grain boundary and little or no resistance, whereas two conductors' has its own. Its values can differ twofold between nearly tied forms, or between repeats. This method missed its lab check. On sharp joins of 27 pairs of elemental metals, the main method differed from the resistances measured in cold, mostly sputtered multilayers by a factor of 1.8 on average, with 16 too high, and several off by over threefold. A magnet counted by a quarter of the sum of its two spins' resistances. Without the 4 pairs that mix most in those samples the mean factor was 1.6. Where two pairs' measurements differ by over 75%, it ordered them rightly 83% of the time. Through a layer of h-BN it was many orders of magnitude under the one measurement, whose transferred sheet may not have been in clean contact. We found no usable measurement for a conducting liner, a residue or a compound's join."], "members": [{"member": "C", "note": "It has 7.8 per nm². 11:14 cells of Mo:Cu, with their closest rows 4° apart and strains of up to 1.7%. From the bottom up, the repeat's layers of atoms around the C are 11 Mo / 11 Mo / 4 C / 10 Mo + 1 C / 1 C / 14 Cu / 14 Cu, with 2.2, 1.4, 1.0, 0.8, 1.5 and 2.1 Å between their mean heights. The plane there that the fewest bonds between the leads' atoms cross has 63% as many as in the lower crystal, counting a bond as fading from 2.77 to 3.09 Å. Other forms, in r²SCAN: 1.41 (0.00 J/m² higher) and 1.44 (0.02 J/m² higher).", "r²SCAN": 1.2, "PBEsol": 1.16, "LAK": 1.25}, {"member": "Cl", "note": "It has 7.8 per nm². 11:14 cells of Mo:Cu, with their closest rows 4° apart and strains of up to 1.7%. From the bottom up, the repeat's layers of atoms around the Cl are 11 Mo / 11 Mo / 7 Cu + 3 Cl / 8 Cu + 3 Cl (over 0.6 Å) / 14 Cu / 14 Cu, with 2.2, 2.1, 2.2, 2.1 and 2.1 Å between their mean heights. The plane there that the fewest bonds between the leads' atoms cross has 67% as many as in the lower crystal, counting a bond as fading from 2.77 to 3.09 Å. Other forms, in r²SCAN: 2.05 (0.00 J/m² higher) and 2.04 (0.01 J/m² higher).", "r²SCAN": 2.02, "PBEsol": 1.93, "LAK": 2.11}, {"member": "F", "note": "It has 7.8 per nm². 11:14 cells of Mo:Cu, with their closest rows 4° apart and strains of up to 1.7%. From the bottom up, the repeat's layers of atoms around the F are 11 Mo / 11 Mo / 7 Cu + 6 F (over 0.7 Å) / 14 Cu, with 2.2, 1.9 and 2.3 Å between their mean heights. The plane there that the fewest bonds between the leads' atoms cross has 57% as many as in the lower crystal, counting a bond as fading from 2.77 to 3.09 Å. Other forms, in r²SCAN: 2.02 (0.01 J/m² higher) and 1.94 (0.01 J/m² higher).", "r²SCAN": 1.97, "PBEsol": 1.86, "LAK": 2.05}, {"member": "N", "note": "It has 7.8 per nm². 11:14 cells of Mo:Cu, with their closest rows 4° apart and strains of up to 1.7%. From the bottom up, the repeat's layers of atoms around the N are 11 Mo / 11 Mo / 2 N / 10 Mo + 3 N / 1 N / 14 Cu / 14 Cu, with 2.2, 1.4, 0.9, 1.1, 1.3 and 2.1 Å between their mean heights. The plane there that the fewest bonds between the leads' atoms cross has 67% as many as in the lower crystal, counting a bond as fading from 2.77 to 3.09 Å. Other forms, in r²SCAN: 1.08 (0.01 J/m² higher) and 1.1 (0.02 J/m² higher).", "r²SCAN": 1.07, "PBEsol": 1.04, "LAK": 1.11}, {"member": "O", "note": "It has 7.8 per nm². 11:14 cells of Mo:Cu, with their closest rows 4° apart and strains of up to 1.7%. From the bottom up, the repeat's layers of atoms around the O are 11 Mo / 11 Mo / 6 O / 11 Cu / 14 Cu, with 2.2, 1.2, 1.4 and 2.1 Å between their mean heights. The plane there that the fewest bonds between the leads' atoms cross has 58% as many as in the lower crystal, counting a bond as fading from 2.77 to 3.09 Å. Other forms, in r²SCAN: 1.36 (0.01 J/m² higher) and 1.35 (0.03 J/m² higher).", "r²SCAN": 1.33, "PBEsol": 1.27, "LAK": 1.39}], "agreement": {"margin": 0.02, "all methods": {"on_each_member's_sign": {"agree": 5, "disagree": 0}, "on_each_pair's_order": {"agree": 10, "disagree": 0}}, "PBEsol against r²SCAN": {"on_each_member's_sign": {"agree": 5, "disagree": 0}, "on_each_pair's_order": {"agree": 10, "disagree": 0}, "mean_difference": -0.066, "mean_absolute_difference_as_percent_of_the_mean_size": 4.3, "mean_absolute_difference_in_changes_between_members_as_percent_of_their_mean_size": 7.9}, "LAK against r²SCAN": {"on_each_member's_sign": {"agree": 5, "disagree": 0}, "on_each_pair's_order": {"agree": 10, "disagree": 0}, "mean_difference": 0.064, "mean_absolute_difference_as_percent_of_the_mean_size": 4.2, "mean_absolute_difference_in_changes_between_members_as_percent_of_their_mean_size": 4.9}}}, {"quantity": "the least work of separation that was found, with the foreign atoms free to take either face, in J/m²", "methods_and_checks": ["Plane-wave DFT, at 0 K, with the other methods as single points. A join with foreign atoms is in the lowest form that was found with the conductors' faces free to rearrange, and not as a process would leave it. Leads of one conductor are aligned or twinned, so their clean join has no ordinary grain boundary and little or no resistance, whereas two conductors' has its own. Its values can differ twofold between nearly tied forms, or between repeats. The work of separation is the least that was found for a cut at the join, with the foreign atoms free to take any place on either face, so a fast crack may need more. The leads' atoms only relax after each such move, though that can rebuild a face. None comes from or goes to the bulk on parting, so the faces keep any vacancies of the join. Works of adhesion missed our lab check, on 12 similar pairs, nearly all with Cu. Clean cells at 0 K differed from the measurements, most of which were made hot, by 99% of their size on average (10 too high)."], "members": [{"member": "C", "note": "It has 7.8 per nm². 11:14 cells of Mo:Cu, with their closest rows 4° apart and strains of up to 1.7%. From the bottom up, the repeat's layers of atoms around the C are 11 Mo / 11 Mo / 4 C / 10 Mo + 1 C / 1 C / 14 Cu / 14 Cu, with 2.2, 1.4, 1.0, 0.8, 1.5 and 2.1 Å between their mean heights. The plane there that the fewest bonds between the leads' atoms cross has 63% as many as in the lower crystal, counting a bond as fading from 2.77 to 3.09 Å.", "r²SCAN": 2.85, "PBEsol": 3.16, "RPBE": 2.13}, {"member": "Cl", "note": "It has 7.8 per nm². 11:14 cells of Mo:Cu, with their closest rows 4° apart and strains of up to 1.7%. From the bottom up, the repeat's layers of atoms around the Cl are 11 Mo / 11 Mo / 7 Cu + 3 Cl / 8 Cu + 3 Cl (over 0.6 Å) / 14 Cu / 14 Cu, with 2.2, 2.1, 2.2, 2.1 and 2.1 Å between their mean heights. The plane there that the fewest bonds between the leads' atoms cross has 67% as many as in the lower crystal, counting a bond as fading from 2.77 to 3.09 Å.", "r²SCAN": 1.1, "PBEsol": 1.25, "RPBE": 0.43}, {"member": "F", "note": "It has 7.8 per nm². 11:14 cells of Mo:Cu, with their closest rows 4° apart and strains of up to 1.7%. From the bottom up, the repeat's layers of atoms around the F are 11 Mo / 11 Mo / 7 Cu + 6 F (over 0.7 Å) / 14 Cu, with 2.2, 1.9 and 2.3 Å between their mean heights. The plane there that the fewest bonds between the leads' atoms cross has 57% as many as in the lower crystal, counting a bond as fading from 2.77 to 3.09 Å.", "r²SCAN": 1.74, "PBEsol": 1.78, "RPBE": 1.06}, {"member": "N", "note": "It has 7.8 per nm². 11:14 cells of Mo:Cu, with their closest rows 4° apart and strains of up to 1.7%. From the bottom up, the repeat's layers of atoms around the N are 11 Mo / 11 Mo / 2 N / 10 Mo + 3 N / 1 N / 14 Cu / 14 Cu, with 2.2, 1.4, 0.9, 1.1, 1.3 and 2.1 Å between their mean heights. The plane there that the fewest bonds between the leads' atoms cross has 67% as many as in the lower crystal, counting a bond as fading from 2.77 to 3.09 Å.", "r²SCAN": 2.03, "PBEsol": 2.33, "RPBE": 1.33}, {"member": "O", "note": "It has 7.8 per nm². 11:14 cells of Mo:Cu, with their closest rows 4° apart and strains of up to 1.7%. From the bottom up, the repeat's layers of atoms around the O are 11 Mo / 11 Mo / 6 O / 11 Cu / 14 Cu, with 2.2, 1.2, 1.4 and 2.1 Å between their mean heights. The plane there that the fewest bonds between the leads' atoms cross has 58% as many as in the lower crystal, counting a bond as fading from 2.77 to 3.09 Å.", "r²SCAN": 1.84, "PBEsol": 1.91, "RPBE": 1.09}], "agreement": {"margin": 0.05, "all methods": {"on_each_member's_sign": {"agree": 5, "disagree": 0}, "on_each_pair's_order": {"agree": 9, "disagree": 0, "too_close_to_tell": 1}}, "PBEsol against r²SCAN": {"on_each_member's_sign": {"agree": 5, "disagree": 0}, "on_each_pair's_order": {"agree": 10, "disagree": 0}, "mean_difference": 0.174, "mean_absolute_difference_as_percent_of_the_mean_size": 9.1, "mean_absolute_difference_in_changes_between_members_as_percent_of_their_mean_size": 20.3}, "RPBE against r²SCAN": {"on_each_member's_sign": {"agree": 5, "disagree": 0}, "on_each_pair's_order": {"agree": 9, "disagree": 0, "too_close_to_tell": 1}, "mean_difference": -0.704, "mean_absolute_difference_as_percent_of_the_mean_size": 36.8, "mean_absolute_difference_in_changes_between_members_as_percent_of_their_mean_size": 5.3}}}]}